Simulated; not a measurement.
{"formula": "NiMn2Ti3(PO4)6", "space_group": "R3", "property": "lattice thermal conductivity", "of": {"temperature_K": 600}, "method": {"name": "the phonons' Boltzmann equation with three-phonon, four-phonon and isotope scattering but none by spins, and wave-like tunnelling between branches, on forces from r²SCAN+U", "program": "The DFT code, phono3py 4.13 and FourPhonon 1.3, with our own scripts for the force constants", "known_error": "In our test of r²SCAN near 300 K on 7 crystals with such strongly damped phonons, it was typically a factor of 1.4 from the measured value, and mostly too low. None of those was a metal or a magnet, or held hydrogen."}, "notes": ["The crystal is taken as perfectly ordered, and any mixing of its elements on one kind of site, as in a solid solution, would usually lower the conductivity, and greatly if their masses differ widely.", "The conductivity is a mean over directions, for the perfect lattice as it is at 0 K, whether or not that survives to this temperature.", "The force constants were fitted to the forces in 92 randomly displaced supercells, with Born charges found by perturbation theory with PBEsol+U, on the crystal as relaxed in that, with a U of 3.9 eV on Mn and 6.2 eV on Ni.", "The forces are those of the ferromagnetic state that was calculated, at 0 K. Heat that the spins carry is left out, and so is their scattering of phonons. That scattering would lower the lattice's part, above all where the spins are disordered. In our test at 300 K, MnF₂, MnO and MnTe, and NiO and Fe₂O₃ with a U, came out at 0.7 to 1.4 times their measured conductivities, but Cr₂O₃ at 3.4 times.", "The strongest bonds set the cubic forces' share, which says little of a loosely held atom.", "The carriers' medians are weighted by the heat that each mode carries, and that of the free path needn't be the product of the other two. These medians follow whichever modes still carry the heat, so more scattering can raise them.", "Branches are counted from the lowest at each wavevector.", "The phonons' mesh has 225 wavevectors, and a listed mode's share of the heat is that of all its equivalent wavevectors together. The modes nearest Γ also stand for the longer waves that the mesh misses, so their shares, and those of the lowest frequencies, depend on the mesh. The four-phonon rates are sampled at random, so the lifetime and share of a mode that is scattered mostly that way can be far off.", "Tunnelling between branches is in the conductivity, and is left out of the shares of the heat and of the medians.", "An element's sites are numbered in the order in which the structure lists them.", "The heat capacity and the diffusivity too are the vibrations' alone.", "Wavevectors q are in the reciprocal axes of the conventional cell.", "The remaining notes are on the crystal's structure and ground state.", "In our tests on oxides, the gap in r²SCAN with a U missed measured ones by 0.5 eV on average, and was about as often too wide as too narrow.", "r²SCAN+U can choose the wrong magnetic order, or give one to a crystal that really has none."], "caution": "Some of these results are doubtful; see the notes after them.", "values": {"conductivity_W_per_m_K": 1.7, "conductivity_by_axis_W_per_m_K": {"a": 1.8, "b": 1.8, "c": 1.5}, "isotopically_pure_conductivity_W_per_m_K": 1.7, "conductivity_in_100_nm_grains_W_per_m_K": 1.6, "conductivity_by_axis_within_one_100_nm_grain_W_per_m_K": {"a": 1.6, "b": 1.6, "c": 1.4}, "frequency_below_which_heat_is_carried_in_100_nm_grains_cm-1": {"50%": 57, "90%": 252}, "percent_of_heat_by_the_lowest_three_branches_in_100_nm_grains": 72, "lattice_thermal_diffusivity_mm2_per_s": 0.58, "isochoric_heat_capacity_MJ_per_m3_K": 2.91, "heat_carriers": {"median_free_path_nm": 13, "median_speed_km_per_s": 3.8, "median_lifetime_ps": 3.6, "percent_of_heat_capacity_that_carries_half_the_heat": 0.23}, "frequency_below_which_heat_is_carried_cm-1": {"50%": 45, "90%": 211}, "percent_of_heat_by_frequency_cm-1": {"0 to 50": 51, "50 to 100": 27, "100 to 150": 6, "150 to 200": 6, "200 to 250": 2, "250 to 300": 1, "300 to 350": 1, "350 to 400": 1, "400 to 450": 1, "over 450": 4}, "percent_of_heat_by_branch": {"1": 23, "2": 38, "3": 15, "4": 1, "5": 0, "6": 0, "7 to 108": 22}, "modes_that_carry_the_most_heat": [{"branch": 2, "at": "q = (1/5, 0, 0)", "equivalent_wavevectors": 6, "frequency_cm-1": 39, "speed_km_per_s": 4.3, "lifetime_ps": 10, "percent_of_heat": 14.1}, {"branch": 2, "at": "q = (0, 1/5, 1/3)", "equivalent_wavevectors": 6, "frequency_cm-1": 43, "speed_km_per_s": 4.0, "lifetime_ps": 6.5, "percent_of_heat": 6.3}, {"branch": 1, "at": "q = (0, 1/5, 1/3)", "equivalent_wavevectors": 6, "frequency_cm-1": 43, "speed_km_per_s": 3.8, "lifetime_ps": 6.8, "percent_of_heat": 6.2}, {"branch": 2, "at": "q = (1/5, 0, 1/3)", "equivalent_wavevectors": 6, "frequency_cm-1": 45, "speed_km_per_s": 4.1, "lifetime_ps": 5.6, "percent_of_heat": 5.6}, {"branch": 1, "at": "q = (1/5, 0, 1/3)", "equivalent_wavevectors": 6, "frequency_cm-1": 44, "speed_km_per_s": 3.9, "lifetime_ps": 5.5, "percent_of_heat": 5.2}, {"branch": 3, "at": "q = (1/5, 0, 0)", "equivalent_wavevectors": 6, "frequency_cm-1": 69, "speed_km_per_s": 6.3, "lifetime_ps": 1.7, "percent_of_heat": 5.0}, {"branch": 3, "at": "q = (0, 0, 1/3)", "equivalent_wavevectors": 2, "frequency_cm-1": 42, "speed_km_per_s": 7.7, "lifetime_ps": 5.5, "percent_of_heat": 4.5}, {"branch": 1, "at": "q = (1/5, 0, 0)", "equivalent_wavevectors": 6, "frequency_cm-1": 35, "speed_km_per_s": 3.4, "lifetime_ps": 3.9, "percent_of_heat": 3.4}], "heat_capacity_weighted_anharmonic_linewidth_percent_of_frequency": 6.9, "cubic_forces_at_classical_thermal_displacements_percent_of_harmonic": 19, "four_phonon_percent_of_heat_carrying_phonons_scattering": 25, "tunnelling_percent_of_conductivity": 60}, "structure": {"cell": {"a": 8.566, "c": 20.934}, "sites": [["Ni", "3a", 0, 0, 0.0019], ["Mn", "3a", 0, 0, 0.1403], ["Mn", "3a", 0, 0, 0.6426], ["Ti", "3a", 0, 0, 0.2872], ["Ti", "3a", 0, 0, 0.4977], ["Ti", "3a", 0, 0, 0.7906], ["P", "9b", 0.0003, 0.2932, 0.8961], ["P", "9b", 0.0028, 0.7085, 0.3935], ["O", "9b", -0.0006, 0.1879, 0.8355], ["O", "9b", 0.0035, 0.8117, 0.3331], ["O", "9b", 0.0224, 0.8256, 0.4518], ["O", "9b", 0.0048, 0.1771, 0.5616], ["O", "9b", 0.0292, 0.8339, 0.069], ["O", "9b", 0.1362, 0.4587, 0.6231], ["O", "9b", 0.1736, 0.4804, 0.8888], ["O", "9b", 0.1709, 0.6868, 0.3884]], "relaxed_in": "r²SCAN+U (U = 2.4 eV on Ni, 1.7 eV on Mn and 1.4 eV on Ti)", "starting_structure": "a calculated one from the Materials Project"}, "ground_state": {"method": "r²SCAN+U", "program": "dft", "energy_above_hull_meV_per_atom": 12, "magnetic_order": "ferromagnetic", "kind_of_order_is_decided_in_this_method": false}, "notes_on_the_results": {"notes": ["The conductivity would be 17% higher without four-phonon scattering, and unchanged in the relaxation-time approximation.", "Our own correction for the longest sound waves, which phono3py's mesh samples poorly, gives 9% of the conductivity.", "The grains' walls are taken to scatter every phonon. The conductivity in grains includes 1.00 W/(m K) of tunnelling, which was calculated again with the walls' scattering added to the modes' widths. The values by axis within one grain include tunnelling.", "Tunnelling isn't calculated again for the mean values without four-phonon scattering and with one isotope of each element, but is held at 1.00 W/(m K).", "By the fitted force constants, the lowest optical mode at Γ is 91 cm⁻¹, with 80% of its kinetic energy on O (34% on O3 and 26% on O2); and the lowest mode of the waves that double the cell, at q = (1/2, 0, 1/2), is 62 cm⁻¹, with 49% of its kinetic energy on O (14% on O3), 23% on Mn (15% on Mn2) and 14% on P (11% on P2). A mode can be low because its atoms are heavy, so these shares needn't show which atom is held most loosely.", "At 600 K its phonons are strongly damped. Heat then also shifts their frequencies, which is left out, and can change the value by a third or more.", "A separate calculation of its harmonic spectrum, by frozen waves, found no imaginary mode at its own wavevectors.", "The remaining notes are on the crystal's structure and ground state.", "The magnetic order is undecided, since the lowest states are too close to rank with confidence."]}, "run_times": {"this_property": ["Drawing of randomly displaced supercells: 7 s on 4 vCPUs (Intel Xeon).", "r²SCAN+U single point, 96 runs (spin-polarised): from 12 s (108 atoms, 2 k-points) to 3.1 min (180 atoms, 4 k-points) on 16 vCPUs, summing to 85 min.", "PBEsol+U single point (36 atoms, 3×3×3 k-mesh, spin-polarised): 55 s on 4 vCPUs (Intel Xeon).", "PBEsol+U single point (36 atoms, 98 k-points, spin-polarised): 17 s on 16 vCPUs (AMD EPYC).", "PBEsol+U relaxation (36 atoms, 3×3×3 k-mesh, spin-polarised, 6 steps): 28 s on 16 vCPUs (Intel Xeon).", "PBEsol+U single point with band energies, 3 runs (36 atoms, 98 k-points, spin-polarised): from 17 s (bands at 3 k-points) to 28 s (bands at 43 k-points) on 16 vCPUs (AMD EPYC), summing to 63 s.", "PBEsol+U DFPT permittivity and Born charges with their ground state (36 atoms, 50 k-points, further k-points of its own for the field's response, spin-polarised): 63 s on 16 vCPUs (AMD EPYC).", "phono3py and FourPhonon, phonon Boltzmann transport with three-phonon scattering and randomly sampled four-phonon processes, after a fit of force constants to given forces (36 atoms, 225 three-phonon q-points): 20 min on 16 vCPUs (AMD EPYC).", "Together these used 29 vCPU-hours."]}}